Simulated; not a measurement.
{"formula": "Fr2KGdCl6", "space_group": "Fm-3m", "property": "refractive index and optical absorption", "method": {"name": "r²SCAN+rVV10 by independent particles, moved to HSE06's gap, without excitons, local fields, phonons or spin–orbit coupling", "program": "dft", "known_error": "We have no test on magnets, and in our tests on 54 other crystals with direct gaps over 1.2 eV, it missed the refractive index measured below the gap by 3% on average."}, "notes": ["In a magnet one shift for all transitions is crude, and those within an ion's own shell, which colour many such crystals, are missing. r²SCAN+rVV10 misplaces the f levels of Gd, so the transitions from or to them are unreliable.", "Spin–orbit coupling, which is left out, narrows the band gap by an estimated 0.14 eV, and may move the onsets by as much.", "The onsets rest on HSE06's gap, which is too narrow in such halides, and leave out excitons, which lower a real edge and so take back part of that error. In our tests on five, that gap lay from 1.5 eV under the measured edge of absorption to 0.3 above it.", "The remaining notes are on the crystal's structure and ground state.", "Nearly all the compounds of Fr from which the hull is built are copies of like elements' compounds, so a missing competing phase is likelier than usual.", "The gap of a halide in r²SCAN+rVV10 is typically 25 to 35% too narrow, by our tests.", "With spin–orbit coupling a gap in r²SCAN+rVV10 is usually too narrow, so it needn't be nearer the real one than the gap without.", "r²SCAN+rVV10 can choose the wrong magnetic order, or give one to a crystal that really has none."], "caution": "The crystal's structure or ground state is in some doubt; see the notes after the results.", "values": {"refractive_index_at_long_wavelengths": 1.62, "electronic_permittivity": 2.63, "refractive_index_at_589_nm": 1.64, "abbe_number": 54, "onset_of_direct_absorption_at_1_per_μm_eV": 6.42, "onset_above_band_gap_eV": 0.07, "onset_of_direct_absorption_at_10_per_μm_eV": 7.49, "direct_absorption_at_589_nm_per_μm": 0, "efficiency_of_an_ideal_solar_cell_0.5_μm_thick_by_direct_absorption_percent": 0.0}, "structure": {"cell": {"a": 11.166}, "sites": [["Fr", "8c", 0.25, 0.25, 0.25], ["K", "4a", 0, 0, 0], ["Gd", "4b", 0.5, 0.5, 0.5], ["Cl", "24e", 0.2629, 0, 0]], "relaxed_in": "r²SCAN+rVV10", "starting_structure": "a guess, made by putting other elements into another crystal's structure, with its cell estimated from like compounds, by learned potentials and a fit to DFT's volumes"}, "ground_state": {"method": "r²SCAN+rVV10", "program": "dft", "energy_above_hull_meV_per_atom": 0, "magnetic_order": "ferromagnetic", "kind_of_order_is_decided_in_this_method": false}, "notes_on_the_results": {"notes": ["Every transition is moved up by 1.75 eV, which makes the least direct gap 6.35 eV, as in HSE06. That is also its band gap.", "The transition across r²SCAN+rVV10's least direct gap, at Γ, is forbidden or nearly so: its Kane energy 2|p|²/m is under 0.01 eV. The first transition at that point whose mean Kane energy is 1 eV or more lies 1.02 eV higher.", "Up to 13 eV, the mean ε₂, smoothed by 0.1 eV, has 6 peaks, of which the lowest in energy and the most prominent are 0.36 at 6.6 eV, 2.5 at 8.7 eV, 3.8 at 10.2 eV and 3.8 at 11.1 eV.", "The remaining notes are on the crystal's structure and ground state.", "The magnetic order is undecided, since the lowest states are too close to rank with confidence. The spins lie 7.9 Å or more apart and hardly couple, so they would be paramagnetic at all but the lowest temperatures."]}, "run_times": {"this_property": ["HSE06 single point with band energies (10 atoms, 16 k-points, bands at 2 k-points, spin-polarised): 20 s on 16 vCPUs (AMD EPYC).", "r²SCAN+rVV10 single point with independent-particle optics, 2 runs (10 atoms, 128 k-points, spin-polarised): 60 s (1 k-point for the optics, 45 empty bands) and 5.2 min (72 empty bands, k·p interpolation between the k-points) on 4 vCPUs (AMD EPYC).", "Together these used 30 vCPU-minutes."]}}